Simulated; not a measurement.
{"formula": "LaIrZnGe2", "space_group": "I-4m2", "property": "electric field gradients and quadrupole couplings", "method": {"name": "r²SCAN", "program": "dft", "known_error": "These runs use's own PAW data, which differ from the ground state's."}, "notes": ["The gradients are for atoms at rest. Vzz is the tensor's principal value of largest size. A coupling is the size of eQVzz/h, for the isotope's tabulated quadrupole moment Q (Stone, IAEA, INDC(NDS)-0833, 2021).", "Spin–orbit coupling is left out, which can move the gradients at and beside Ir. In our tests it moved some heavy elements' by next to nothing, and Bi's in Bi₂Se₃ by over half."], "caution": "Some of these results are doubtful; see the notes after them.", "values": {"sites": {"La": {"Vzz_1e21_V_per_m2": -1.92, "asymmetry": 0.0, "isotope": "139La", "quadrupole_coupling_size_MHz": 9.59, "highest_NQR_line_MHz": 2.05}, "Ir": {"Vzz_1e21_V_per_m2": -7.84, "asymmetry": 0.0, "Vzz_axis": "along c", "isotope": "191Ir", "quadrupole_coupling_size_MHz": 155, "highest_NQR_line_MHz": 77.3}, "Zn": {"Vzz_1e21_V_per_m2": 0.28, "asymmetry": 0.0, "isotope": "67Zn", "quadrupole_coupling_size_MHz": 0.82, "highest_NQR_line_MHz": 0.246}, "Ge": {"Vzz_1e21_V_per_m2": 6.8, "asymmetry": 0.7, "isotope": "73Ge", "quadrupole_coupling_size_MHz": 32.2, "highest_NQR_line_MHz": 5.15}}}, "structure": {"cell": {"a": 4.197, "c": 10.77}, "sites": [["La", "2a", 0, 0, 0], ["Ir", "2c", 0, 0.5, 0.25], ["Zn", "2d", 0, 0.5, 0.75], ["Ge", "4e", 0, 0, 0.3785]], "relaxed_in": "r²SCAN", "starting_structure": "a calculated one from the Alexandria database"}, "ground_state": {"method": "r²SCAN", "program": "dft", "energy_above_hull_meV_per_atom": 102, "magnetic_order": "none"}, "notes_on_the_results": {"notes": ["By Löwdin's projections in the DFT code, Ir's d orbitals hold 8.21 electrons, and dxy + dx²−y² − (dxz + dyz)/2 − dz² is +0.13, with z along the axis of Vzz. These counts move charge from anions to cations, so they compare only between sites with like neighbours, and to about 0.03 electron. A positive imbalance makes Vzz more positive, but uneven p orbitals, which aren't counted, often outweigh it.", "The gradient at Ir is less sure than the known error says.", "At La, Zn and Ge, a coarser mesh of k-points may change the gradient by up to a quarter, or by 0.04 × 10²¹ V/m² where it is small.", "The remaining notes are on the crystal's structure and ground state.", "The crystal lies 102 meV per atom above another structure of this formula, one from our own calculations in space group P4/nmm."]}, "run_times": {"this_property": ["r²SCAN single point with electric field gradients (5 atoms, 4,000 k-points): 57 s on 4 vCPUs (Intel Xeon).", "r²SCAN single point with electric field gradients on a coarser k-mesh as a check (5 atoms, 1,944 k-points): 23 s on 4 vCPUs (Intel Xeon).", "r²SCAN single point (5 atoms, 864 k-points): 27 s on 4 vCPUs (Intel Xeon).", "Together these used 7.1 vCPU-minutes."]}}